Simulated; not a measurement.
{"material": "HfSeS on Mo₀.₂₅W₀.₇₅Se₂", "family": "stacked monolayers of transition-metal dichalcogenides", "design": {"first": "Mo0.25W0.75Se2", "second": "HfSeS"}, "what": "The band offsets of one monolayer on another. The barrier for an electron is the second sheet's conduction edge less the first's, and for a hole the first's valence edge less the second's. Where a sheet's two faces are of different elements, the one named last faces the other sheet. A polar sheet's free structure may be given either way up. No sheet's stability was tested. Structures are Cartesian, in Å.", "method": "Each free sheet is relaxed in r²SCAN+rVV10 within its structure type, after a rough relaxation in PBEsol. Its band edges against the vacuum are HSE06's, with r²SCAN's shift by spin–orbit coupling. A slightly strained common cell, relaxed in r²SCAN+rVV10, adds the dipole that joining makes. It stands for a twisted or incommensurate stack, on which the spacing and binding depend. The sheets' mixing of states and screening of each other are left out, as are excitons, and an alloy is one ordered cell. All is in VASP, without spin polarisation.", "check_against_measurements": {"summary": "Five measured barriers for electrons, all between dichalcogenides of Mo, W or Pt, were missed by 0.07 eV on average, and the difference between two that share a sheet by 0.13 eV, against 0.29 for predicting no change. Three are differences of excitons' energies that neglect their binding, so are probably too small (Baranowski 2017, Catanzaro 2023, Zhao 2024), one is converted from a valence offset (Li 2021, with Goryca 2019's gaps), and the only one from tunnelling spectra was missed by 0.26 eV (Zhang 2025). No polar sheet, no sheet of Zr, Hf or Pd, and no gap or binding energy was checked.", "properties": {"barrier for electrons": {"bar": "missed, with only five measured junctions and four independent changes, where it asks for six of each (their error in a change was 0.13 eV, against 0.29 for predicting none)", "least_change_taken_as_resolved": "0.3 eV"}}, "failed": {"barrier for holes": "an error in a change of 1.12 eV, against a bar of 0.35 and 1.07 for predicting no change, mostly through three doubtful measurements among nine"}}, "first": {"name": "Mo0.25W0.75Se2", "formula": "MoW3Se8", "structure_type": "trigonal prisms, with the metals ordered in a 2×2 cell", "edges_against_the_facing_vacuum_eV": {"r2SCAN": {"valence": -5.37, "conduction": -3.743}, "HSE06": {"valence": -5.562, "conduction": -3.591}, "HSE06_with_spin_orbit_shift": {"valence": -5.36, "conduction": -3.618}}, "edges_in_this_cell's_zone": ["K", "K"], "gap_eV": 1.741, "least_direct_gap_eV": 1.741, "vacuum_rise_from_far_to_facing_side_eV": -0.0, "before_relaxing": {"symbols": ["Se", "Mo", "Se", "Se", "W", "Se", "Se", "W", "Se", "Se", "W", "Se"], "cell": [[6.7072, 0.0, 0.0], [-3.3536, 5.808606, 0.0], [0.0, 0.0, 17.349461]], "positions": [[-0.0, 1.936202, 7.0], [0.0, 0.0, 8.674731], [-0.0, 1.936202, 10.349461], [-1.6768, 4.840505, 7.0], [-1.6768, 2.904303, 8.674731], [-1.6768, 4.840505, 10.349461], [3.3536, 1.936202, 7.0], [3.3536, 0.0, 8.674731], [3.3536, 1.936202, 10.349461], [1.6768, 4.840505, 7.0], [1.6768, 2.904303, 8.674731], [1.6768, 4.840505, 10.349461]]}, "relaxed": {"symbols": ["Se", "Mo", "Se", "Se", "W", "Se", "Se", "W", "Se", "Se", "W", "Se"], "cell": [[6.612208, 0.0, 0.0], [-3.306104, 5.72634, 0.0], [0.0, 0.0, 17.330514]], "positions": [[-0.0, 1.909514, 7.0], [-0.0, 0.0, 8.665257], [-0.0, 1.909514, 10.330514], [-1.652416, 4.771583, 7.0], [-1.647469, 2.866394, 8.665257], [-1.652416, 4.771583, 10.330514], [3.306104, 1.90878, 7.003111], [-0.0, 5.719893, 8.665257], [3.306104, 1.90878, 10.327403], [1.652416, 4.771583, 7.0], [1.647469, 2.866394, 8.665257], [1.652416, 4.771583, 10.330514]]}}, "second": {"name": "HfSeS", "formula": "HfSeS", "structure_type": "octahedra, like CdI₂", "edges_against_the_facing_vacuum_eV": {"r2SCAN": {"valence": -6.076, "conduction": -4.917}, "HSE06": {"valence": -6.325, "conduction": -4.769}, "HSE06_with_spin_orbit_shift": {"valence": -6.178, "conduction": -4.767}}, "edges_in_this_cell's_zone": ["Γ", "M"], "gap_eV": 1.411, "least_direct_gap_eV": 2.289, "vacuum_rise_from_far_to_facing_side_eV": -0.069, "before_relaxing": {"symbols": ["S", "Hf", "Se"], "cell": [[3.6465, 0.0, 0.0], [-1.82325, 3.157962, 0.0], [0.0, 0.0, 17.129279]], "positions": [[-0.0, 2.105308, 7.0], [0.0, 0.0, 8.438812], [1.82325, 1.052654, 10.129279]]}, "relaxed": {"symbols": ["S", "Hf", "Se"], "cell": [[3.689182, 0.0, 0.0], [-1.844591, 3.194925, 0.0], [0.0, 0.0, 16.992775]], "positions": [[-0.0, 2.12995, 7.0], [-0.0, 0.0, 8.385896], [1.844591, 1.064975, 9.992775]]}}, "alignment": "type II, with electrons in HfSeS and holes in Mo₀.₂₅W₀.₇₅Se₂, 0.65 eV apart", "barriers_from_first_into_second_eV": {"electron": -1.096, "hole": 0.765}, "stack": {"principal_strains": [[0.0029, 0.0029], [-0.0029, -0.0029]], "spacing_A": 3.42, "rigid_binding_meV_per_A2": 15.57, "rise_of_second_sheet_by_the_dipole_eV": 0.053, "before_relaxing": {"symbols": ["Se", "Mo", "Se", "Se", "W", "Se", "Se", "W", "Se", "Se", "W", "Se", "Se", "Mo", "Se", "Se", "W", "Se", "Se", "W", "Se", "Se", "W", "Se", "Se", "Mo", "Se", "Se", "W", "Se", "Se", "W", "Se", "Se", "W", "Se", "Se", "Mo", "Se", "Se", "W", "Se", "Se", "W", "Se", "Se", "W", "Se", "S", "Hf", "Se", "S", "Hf", "Se", "S", "Hf", "Se", "S", "Hf", "Se", "S", "Hf", "Se", "S", "Hf", "Se", "S", "Hf", "Se", "S", "Hf", "Se", "S", "Hf", "Se", "S", "Hf", "Se", "S", "Hf", "Se", "S", "Hf", "Se", "S", "Hf", "Se"], "cell": [[13.263031, 0.0, 0.0], [-6.631516, 11.486122, 0.0], [0.0, 0.0, 23.662289]], "positions": [[-0.0, 1.91509, 7.0], [0.0, 0.0, 8.665257], [-0.0, 1.91509, 10.330514], [-1.657241, 4.785516, 7.0], [-1.65228, 2.874764, 8.665257], [-1.657241, 4.785516, 10.330514], [3.315758, 1.914354, 7.003111], [-0.0, 5.736595, 8.665257], [3.315758, 1.914354, 10.327403], [1.657241, 4.785516, 7.0], [1.65228, 2.874764, 8.665257], [1.657241, 4.785516, 10.330514], [-3.315758, 7.65815, 7.0], [-3.315758, 5.743061, 8.665257], [-3.315758, 7.65815, 10.330514], [-4.972999, 10.528577, 7.0], [-4.968038, 8.617825, 8.665257], [-4.972999, 10.528577, 10.330514], [-0.0, 7.657414, 7.003111], [-3.315758, 11.479656, 8.665257], [-0.0, 7.657414, 10.327403], [-1.658517, 10.528577, 7.0], [-1.663478, 8.617825, 8.665257], [-1.658517, 10.528577, 10.330514], [6.631516, 1.91509, 7.0], [6.631516, 0.0, 8.665257], [6.631516, 1.91509, 10.330514], [4.974275, 4.785516, 7.0], [4.979236, 2.874764, 8.665257], [4.974275, 4.785516, 10.330514], [9.947274, 1.914354, 7.003111], [6.631516, 5.736595, 8.665257], [9.947274, 1.914354, 10.327403], [8.288757, 4.785516, 7.0], [8.283795, 2.874764, 8.665257], [8.288757, 4.785516, 10.330514], [3.315758, 7.65815, 7.0], [3.315758, 5.743061, 8.665257], [3.315758, 7.65815, 10.330514], [1.658517, 10.528577, 7.0], [1.663478, 8.617825, 8.665257], [1.658517, 10.528577, 10.330514], [6.631516, 7.657414, 7.003111], [3.315758, 11.479656, 8.665257], [6.631516, 7.657414, 10.327403], [4.972999, 10.528577, 7.0], [4.968037, 8.617825, 8.665257], [4.972999, 10.528577, 10.330514], [7.451632, 6.060319, 13.669514], [7.961749, 8.12193, 15.05541], [5.921282, 7.532898, 16.662289], [8.471865, 2.526127, 13.669514], [8.981982, 4.587739, 15.05541], [6.941516, 3.998707, 16.662289], [2.860583, 10.478058, 13.669514], [10.002215, 1.053548, 15.05541], [7.961749, 0.464516, 16.662289], [3.880816, 6.943867, 13.669514], [4.390933, 9.005478, 15.05541], [2.350466, 8.416446, 16.662289], [4.901049, 3.409675, 13.669514], [5.411166, 5.471287, 15.05541], [3.370699, 4.882255, 16.662289], [-0.710233, 11.361606, 13.669514], [6.431399, 1.937096, 15.05541], [4.390933, 1.348064, 16.662289], [0.31, 7.827414, 13.669514], [0.820116, 9.889026, 15.05541], [-1.22035, 9.299994, 16.662289], [1.330233, 4.293223, 13.669514], [1.84035, 6.354835, 15.05541], [-0.200117, 5.765803, 16.662289], [2.350466, 0.759032, 13.669514], [2.860583, 2.820643, 15.05541], [0.820117, 2.231612, 16.662289], [-3.260816, 8.710962, 13.669514], [-2.7507, 10.772574, 15.05541], [-4.791166, 10.183542, 16.662289], [-2.240583, 5.176771, 13.669514], [-1.730467, 7.238382, 15.05541], [9.492099, 6.649351, 16.662289], [12.042682, 1.64258, 13.669514], [-0.710233, 3.704191, 15.05541], [10.512332, 3.115159, 16.662289], [6.431399, 9.59451, 13.669514], [0.31, 0.17, 15.05541], [4.901049, 11.06709, 16.662289]]}, "relaxed": {"symbols": ["Se", "Mo", "Se", "Se", "W", "Se", "Se", "W", "Se", "Se", "W", "Se", "Se", "Mo", "Se", "Se", "W", "Se", "Se", "W", "Se", "Se", "W", "Se", "Se", "Mo", "Se", "Se", "W", "Se", "Se", "W", "Se", "Se", "W", "Se", "Se", "Mo", "Se", "Se", "W", "Se", "Se", "W", "Se", "Se", "W", "Se", "S", "Hf", "Se", "S", "Hf", "Se", "S", "Hf", "Se", "S", "Hf", "Se", "S", "Hf", "Se", "S", "Hf", "Se", "S", "Hf", "Se", "S", "Hf", "Se", "S", "Hf", "Se", "S", "Hf", "Se", "S", "Hf", "Se", "S", "Hf", "Se", "S", "Hf", "Se"], "cell": [[13.263031, 0.0, 0.0], [-6.631516, 11.486122, 0.0], [0.0, 0.0, 23.744968]], "positions": [[0.000116, 1.914967, 7.000794], [0.000263, -0.000123, 8.664829], [0.003149, 1.915955, 10.326372], [-1.657285, 4.785371, 7.000105], [-1.651292, 2.873959, 8.662969], [-1.654655, 4.783539, 10.32111], [3.315836, 1.914339, 7.005235], [0.000302, 5.735856, 8.660187], [3.317339, 1.916128, 10.323667], [1.657394, 4.785538, 7.0], [1.652822, 2.87517, 8.662833], [1.659518, 4.788381, 10.319959], [-3.315924, 7.658059, 7.00058], [-3.315715, 5.741885, 8.662365], [-3.315919, 7.653997, 10.324499], [-4.973056, 10.528545, 7.001225], [-4.967782, 8.617843, 8.66489], [-4.972653, 10.527729, 10.329537], [-0.0001, 7.657461, 7.004028], [-3.316156, 11.479116, 8.66475], [-0.001963, 7.656422, 10.314221], [-1.658646, 10.528632, 7.000727], [-1.665004, 8.61778, 8.661907], [-1.660505, 10.526888, 10.326369], [6.631483, 1.915093, 7.001112], [6.630494, 0.000269, 8.663624], [6.630906, 1.915178, 10.329523], [4.97436, 4.785595, 7.000836], [4.980153, 2.875614, 8.664468], [4.974701, 4.788141, 10.327145], [9.947278, 1.914284, 7.005273], [6.631958, 5.736155, 8.664565], [9.948166, 1.91369, 10.324075], [8.288732, 4.785437, 7.000946], [8.283459, 2.874445, 8.664429], [8.290136, 4.783496, 10.328021], [3.31581, 7.658302, 7.000395], [3.316512, 5.74413, 8.661791], [3.313275, 7.660838, 10.323252], [1.658422, 10.528724, 7.000671], [1.663123, 8.618839, 8.661531], [1.65467, 10.529088, 10.325708], [6.631492, 7.657477, 7.005433], [3.31541, 11.479007, 8.664669], [6.630785, 7.657257, 10.324776], [4.973036, 10.528649, 7.001165], [4.967517, 8.618842, 8.664489], [4.971929, 10.529778, 10.329113], [7.450514, 6.061447, 13.741473], [7.961889, 8.122013, 15.13381], [5.921859, 7.533131, 16.744907], [8.471501, 2.527277, 13.742023], [8.982232, 4.587154, 15.133899], [6.9415, 3.998734, 16.744802], [2.863525, 10.478122, 13.743481], [10.002077, 1.053097, 15.133763], [7.962087, 0.464656, 16.744819], [3.882931, 6.941538, 13.747092], [4.39119, 9.005907, 15.134117], [2.350974, 8.416732, 16.744683], [4.901087, 3.407221, 13.742748], [5.411935, 5.471691, 15.133918], [3.370598, 4.881872, 16.744732], [-0.708361, 11.362701, 13.743145], [6.431264, 1.93728, 15.133312], [4.390911, 1.34826, 16.744886], [0.311878, 7.827437, 13.751315], [0.819371, 9.889412, 15.134668], [-1.220168, 9.300129, 16.744694], [1.328686, 4.289803, 13.749094], [1.840787, 6.355215, 15.135591], [-0.200852, 5.765683, 16.744659], [2.349193, 0.756998, 13.741575], [2.860952, 2.820822, 15.134224], [0.819692, 2.231217, 16.74483], [-3.260105, 8.714699, 13.744224], [-2.751387, 10.772921, 15.134057], [-4.791421, 10.183718, 16.744932], [-2.243297, 5.178943, 13.748362], [-1.730958, 7.238031, 15.135301], [-3.771372, 6.649269, 16.744744], [12.04003, 1.642505, 13.742812], [-0.70995, 3.703383, 15.134981], [10.512159, 3.115124, 16.744352], [6.431631, 9.595176, 13.741038], [0.309958, 0.169907, 15.133786], [4.901587, 11.067074, 16.744968]]}}, "run_times": ["r²SCAN+rVV10 relaxation of a free sheet in VASP, on 5×5 k-points (12 atoms): 1,247 s on 16 vCPUs (Intel Xeon).", "r²SCAN and HSE06 bands of a free sheet in VASP, on 6×6 k-points (12 atoms): 261 s on 60 vCPUs (Intel Xeon).", "r²SCAN bands of a free sheet with spin–orbit coupling in VASP, on 6×6 k-points (12 atoms): 199 s on 60 vCPUs (Intel Xeon).", "r²SCAN+rVV10 relaxation of a free sheet in VASP, on 9×9 k-points (3 atoms): 1,118 s on 16 vCPUs (AMD EPYC).", "r²SCAN and HSE06 bands of a free sheet in VASP, on 12×12 k-points (3 atoms): 145 s on 16 vCPUs (Intel Xeon).", "r²SCAN bands of a free sheet with spin–orbit coupling in VASP, on 24×24 k-points (3 atoms): 318 s on 16 vCPUs (Intel Xeon).", "r²SCAN+rVV10 search for the stack's spacing in VASP, on 2×2 k-points (87 atoms): 2,023 s on 60 vCPUs (AMD EPYC).", "r²SCAN+rVV10 relaxation of the stack in VASP, on 2×2 k-points (87 atoms): 1,440 s on 60 vCPUs (AMD EPYC).", "r²SCAN+rVV10 energy and dipole of the stack in VASP, on 2×2 k-points (87 atoms): 1,033 s on 60 vCPUs (AMD EPYC).", "r²SCAN+rVV10 energy and dipole of the stack's lower sheet in VASP, on 2×2 k-points (48 atoms): 654 s on 60 vCPUs (AMD EPYC).", "r²SCAN+rVV10 energy and dipole of the stack's upper sheet in VASP, on 2×2 k-points (39 atoms): 398 s on 60 vCPUs (Intel Xeon)."]}